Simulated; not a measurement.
{"formula": "C20H15N3O2", "space_group": "P-1", "property": "electric field gradients and quadrupole couplings", "method": {"name": "r²SCAN+rVV10", "program": "dft", "known_error": "In our tests on 74 crystals, 83 quadrupole couplings of various elements lay typically 10% from the measured ones, and within 25% four times in five, though small ones can be far off."}, "notes": ["The gradients are for atoms at rest. Vzz is the tensor's principal value of largest size. A coupling is the size of eQVzz/h, for the isotope's tabulated quadrupole moment Q (Stone, IAEA, INDC(NDS)-0833, 2021). A site's number counts its element's sites in the structure's order.", "Our tests had no ²H, and no ¹⁴N in a molecule. Where water or a CH₃, NH₃ or NH₄ group turns, a measured coupling is an average, and can be far smaller.", "The remaining notes are on the crystal's structure and ground state.", "In a crystal of molecules, the gap in r²SCAN+rVV10 was typically 35 to 45% narrower than by G₀W₀ in our tests."], "caution": "Some of these results are doubtful; see the notes after them.", "values": {"sites": {"C1": {"Vzz_1e21_V_per_m2": 1.84, "asymmetry": 0.77}, "C2": {"Vzz_1e21_V_per_m2": 2.88, "asymmetry": 0.14}, "C3": {"Vzz_1e21_V_per_m2": 1.92, "asymmetry": 0.82}, "C4": {"Vzz_1e21_V_per_m2": 2.88, "asymmetry": 0.12}, "C5": {"Vzz_1e21_V_per_m2": 3.76, "asymmetry": 0.16}, "C6": {"Vzz_1e21_V_per_m2": 3.62, "asymmetry": 0.23}, "C7": {"Vzz_1e21_V_per_m2": -3.44, "asymmetry": 0.23}, "C8": {"Vzz_1e21_V_per_m2": 2.47, "asymmetry": 0.3}, "C9": {"Vzz_1e21_V_per_m2": -2.86, "asymmetry": 0.24}, "C10": {"Vzz_1e21_V_per_m2": 2.45, "asymmetry": 0.34}, "C11": {"Vzz_1e21_V_per_m2": 3.1, "asymmetry": 0.45}, "C12": {"Vzz_1e21_V_per_m2": 2.82, "asymmetry": 0.22}, "C13": {"Vzz_1e21_V_per_m2": 4.44, "asymmetry": 0.4}, "C14": {"Vzz_1e21_V_per_m2": 3.08, "asymmetry": 0.12}, "C15": {"Vzz_1e21_V_per_m2": 3.17, "asymmetry": 0.42}, "C16": {"Vzz_1e21_V_per_m2": 1.9, "asymmetry": 0.12}, "C17": {"Vzz_1e21_V_per_m2": 2.86, "asymmetry": 0.29}, "C18": {"Vzz_1e21_V_per_m2": 3.54, "asymmetry": 0.61}, "C19": {"Vzz_1e21_V_per_m2": 2.44, "asymmetry": 0.29}, "C20": {"Vzz_1e21_V_per_m2": 3.01, "asymmetry": 0.21}, "H1": {"Vzz_1e21_V_per_m2": 2.85, "asymmetry": 0.05, "isotope": "2H", "quadrupole_coupling_size_MHz": 0.197, "highest_NQR_line_MHz": 0.15}, "H2": {"Vzz_1e21_V_per_m2": 3.34, "asymmetry": 0.17, "isotope": "2H", "quadrupole_coupling_size_MHz": 0.231, "highest_NQR_line_MHz": 0.183}, "H3": {"Vzz_1e21_V_per_m2": 2.85, "asymmetry": 0.05, "isotope": "2H", "quadrupole_coupling_size_MHz": 0.197, "highest_NQR_line_MHz": 0.15}, "H4": {"Vzz_1e21_V_per_m2": 2.91, "asymmetry": 0.08, "isotope": "2H", "quadrupole_coupling_size_MHz": 0.201, "highest_NQR_line_MHz": 0.155}, "H5": {"Vzz_1e21_V_per_m2": 2.66, "asymmetry": 0.12, "isotope": "2H", "quadrupole_coupling_size_MHz": 0.184, "highest_NQR_line_MHz": 0.143}, "H6": {"Vzz_1e21_V_per_m2": 2.86, "asymmetry": 0.08, "isotope": "2H", "quadrupole_coupling_size_MHz": 0.198, "highest_NQR_line_MHz": 0.152}, "H7": {"Vzz_1e21_V_per_m2": 2.8, "asymmetry": 0.08, "isotope": "2H", "quadrupole_coupling_size_MHz": 0.194, "highest_NQR_line_MHz": 0.149}, "H8": {"Vzz_1e21_V_per_m2": 2.89, "asymmetry": 0.06, "isotope": "2H", "quadrupole_coupling_size_MHz": 0.2, "highest_NQR_line_MHz": 0.152}, "H9": {"Vzz_1e21_V_per_m2": 2.5, "asymmetry": 0.08, "isotope": "2H", "quadrupole_coupling_size_MHz": 0.173, "highest_NQR_line_MHz": 0.133}, "H10": {"Vzz_1e21_V_per_m2": 2.8, "asymmetry": 0.06, "isotope": "2H", "quadrupole_coupling_size_MHz": 0.194, "highest_NQR_line_MHz": 0.148}, "H11": {"Vzz_1e21_V_per_m2": 2.92, "asymmetry": 0.1, "isotope": "2H", "quadrupole_coupling_size_MHz": 0.202, "highest_NQR_line_MHz": 0.157}, "H12": {"Vzz_1e21_V_per_m2": 2.78, "asymmetry": 0.06, "isotope": "2H", "quadrupole_coupling_size_MHz": 0.192, "highest_NQR_line_MHz": 0.147}, "H13": {"Vzz_1e21_V_per_m2": 2.9, "asymmetry": 0.05, "isotope": "2H", "quadrupole_coupling_size_MHz": 0.2, "highest_NQR_line_MHz": 0.153}, "H14": {"Vzz_1e21_V_per_m2": 2.9, "asymmetry": 0.05, "isotope": "2H", "quadrupole_coupling_size_MHz": 0.2, "highest_NQR_line_MHz": 0.153}, "H15": {"Vzz_1e21_V_per_m2": 2.86, "asymmetry": 0.06, "isotope": "2H", "quadrupole_coupling_size_MHz": 0.198, "highest_NQR_line_MHz": 0.151}, "O1": {"Vzz_1e21_V_per_m2": 17.4, "asymmetry": 0.63, "isotope": "17O", "quadrupole_coupling_size_MHz": 10.8, "highest_NQR_line_MHz": 3.03}, "O2": {"Vzz_1e21_V_per_m2": -15.1, "asymmetry": 0.17, "isotope": "17O", "quadrupole_coupling_size_MHz": 9.33, "highest_NQR_line_MHz": 2.78}, "N1": {"Vzz_1e21_V_per_m2": -9.42, "asymmetry": 0.23, "Vzz_axis": "at 56° to its shortest bond (to C)", "isotope": "14N", "quadrupole_coupling_size_MHz": 4.66, "highest_NQR_line_MHz": 3.77}, "N2": {"Vzz_1e21_V_per_m2": -9.97, "asymmetry": 0.27, "Vzz_axis": "at 56° to its shortest bond (to C)", "isotope": "14N", "quadrupole_coupling_size_MHz": 4.93, "highest_NQR_line_MHz": 4.02}, "N3": {"Vzz_1e21_V_per_m2": -6.52, "asymmetry": 0.46, "Vzz_axis": "at 86° to the line to its nearest atom, an H", "isotope": "14N", "quadrupole_coupling_size_MHz": 3.22, "highest_NQR_line_MHz": 2.79}}}, "structure": {"cell": {"a": 8.091, "b": 9.932, "c": 9.884, "alpha": 84.53, "beta": 85.12, "gamma": 78.4}, "sites": [["C", "2i", 0.0098, 0.1675, 0.1051], ["C", "2i", 0.0128, 0.9614, 0.8272], ["C", "2i", 0.0587, 0.3509, 0.6209], ["C", "2i", 0.0618, 0.2749, 0.5055], ["C", "2i", 0.0945, 0.7207, 0.5498], ["C", "2i", 0.1331, 0.9343, 0.1865], ["C", "2i", 0.1357, 0.7259, 0.9134], ["C", "2i", 0.1758, 0.9808, 0.7772], ["C", "2i", 0.213, 0.3483, 0.6826], ["C", "2i", 0.217, 0.2, 0.4518], ["C", "2i", 0.2283, 0.5727, 0.378], ["C", "2i", 0.2391, 0.6442, 0.4923], ["C", "2i", 0.2471, 0.5018, 0.0099], ["C", "2i", 0.2878, 0.961, 0.1374], ["C", "2i", 0.2958, 0.093, 0.0739], ["C", "2i", 0.2931, 0.7467, 0.8614], ["C", "2i", 0.3116, 0.8746, 0.7935], ["C", "2i", 0.3123, 0.4188, 0.8887], ["C", "2i", 0.3628, 0.2745, 0.6275], ["C", "2i", 0.3633, 0.2013, 0.5122], ["H", "2i", 0.0983, 0.7775, 0.6373], ["H", "2i", 0.0765, 0.4703, 0.8205], ["H", "2i", 0.1204, 0.8337, 0.2348], ["H", "2i", 0.1914, 0.0796, 0.7271], ["H", "2i", 0.203, 0.4308, 0.0894], ["H", "2i", 0.2178, 0.1422, 0.3638], ["H", "2i", 0.3417, 0.5123, 0.3304], ["H", "2i", 0.3604, 0.6377, 0.5339], ["H", "2i", 0.3498, 0.5425, 0.0459], ["H", "2i", 0.4011, 0.882, 0.1453], ["H", "2i", 0.4047, 0.6673, 0.8757], ["H", "2i", 0.4168, 0.1175, 0.0347], ["H", "2i", 0.4372, 0.8888, 0.7556], ["H", "2i", 0.4791, 0.2725, 0.6744], ["H", "2i", 0.4833, 0.144, 0.4723], ["O", "2i", 0.1047, 0.6084, 0.9837], ["O", "2i", 0.4578, 0.3525, 0.8814], ["N", "2i", 0.0854, 0.5745, 0.3227], ["N", "2i", 0.1634, 0.193, 0.0572], ["N", "2i", 0.1974, 0.4232, 0.7957]], "relaxed_in": "r²SCAN+rVV10", "starting_structure": "a measured one from the Crystallography Open Database"}, "ground_state": {"method": "r²SCAN+rVV10", "program": "dft", "energy_above_hull_meV_per_atom": 210, "magnetic_order": "none"}, "notes_on_the_results": {"notes": ["By Löwdin's projections, N1's p orbital along the axis of Vzz holds 1.61 electrons, and the two across it 1.15 each on average; N2's p orbital along the axis of Vzz holds 1.62 electrons, and the two across it 1.14 each on average; N3's p orbital along the axis of Vzz holds 1.57 electrons, and the two across it 1.25 each on average. These counts move charge from anions to cations, so they compare only between sites with like neighbours, and to about 0.03 electron. In our tests such counts followed large changes of a gradient, but not always those of about 10%.", "Where the asymmetry is near 1, Vzz's sign and axis say little.", "The remaining notes are on the crystal's structure and ground state.", "Its volume ends 6% smaller than in the measured structure from which it began. The calculation leaves out thermal and zero-point expansion."]}, "run_times": {"this_property": ["r²SCAN+rVV10 single point with electric field gradients (80 atoms, 60 k-points): 20 s on 16 vCPUs (AMD EPYC).", "r²SCAN+rVV10 single point (80 atoms, 60 k-points): 36 s on 16 vCPUs (AMD EPYC).", "Together these used 15 vCPU-minutes."]}}